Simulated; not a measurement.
{"series": "Ta adatoms on faces of Ru", "what_changes": "the face", "about": "These values are gathered from the members' own records, and the series may have further members that aren't given here. A pair of members is compared in the methods that have both. The methods disagree on it if two put it in opposite orders, each by more than any stated margin, and it's otherwise too close to tell if one is within that margin. Signs are counted likewise. A percentage is null where the mean size is within the margin. Agreement between methods doesn't show that they're right.", "quantities": [{"quantity": "barrier for hopping, in the easiest direction, in eV", "methods_and_checks": ["Plane-wave PAW in the DFT code. Sites and paths were searched on a learned potential that was corrected to each member's first method, and were converged in every semilocal one, while any hybrid's values are single points. A barrier for hopping is the highest saddle on the lowest route that was found from the adatom's lowest site to a copy of it, less that site's energy. On flat faces, mostly of metals, r²SCAN+rVV10's barriers have a median error of 26% against 87 measurements, which misses our mark of 20%."], "members": [{"member": "Ru(0001)", "r²SCAN+rVV10": 0.55, "PBEsol": 0.535, "RPBE": 0.507}, {"member": "Ru(10-10)", "note": "Its own record lists a doubt.", "PBEsol": 0.284, "r²SCAN+rVV10": 0.322, "RPBE": 0.294}], "agreement": {"margin": 0.02, "all methods": {"on_each_member's_sign": {"agree": 2, "disagree": 0}, "on_each_pair's_order": {"agree": 1, "disagree": 0}}, "PBEsol against r²SCAN+rVV10": {"on_each_member's_sign": {"agree": 2, "disagree": 0}, "on_each_pair's_order": {"agree": 1, "disagree": 0}, "mean_difference": -0.0265, "mean_absolute_difference_as_percent_of_the_mean_size": 6.1, "mean_absolute_difference_in_changes_between_members_as_percent_of_their_mean_size": 10.1}, "RPBE against r²SCAN+rVV10": {"on_each_member's_sign": {"agree": 2, "disagree": 0}, "on_each_pair's_order": {"agree": 1, "disagree": 0}, "mean_difference": -0.0355, "mean_absolute_difference_as_percent_of_the_mean_size": 8.1, "mean_absolute_difference_in_changes_between_members_as_percent_of_their_mean_size": 6.6}}}, {"quantity": "adsorption energy, in eV", "methods_and_checks": ["Plane-wave PAW in the DFT code. Sites and paths were searched on a learned potential that was corrected to each member's first method, and were converged in every semilocal one, while any hybrid's values are single points. An adsorption energy is from the clean slab and the free atom, and is negative where the atom binds. Against 26 measured adsorption energies of metal atoms, nearly all on metals, r²SCAN+rVV10's median error is 26% (0.53 eV; always guessing the measured median gives 15%), and it binds too strongly in 21. That misses our mark of 10%."], "members": [{"member": "Ru(0001)", "r²SCAN+rVV10": -8.049, "PBEsol": -8.624, "RPBE": -7.211}, {"member": "Ru(10-10)", "note": "Its own record lists a doubt.", "PBEsol": -8.917, "r²SCAN+rVV10": -8.289, "RPBE": -7.421}], "agreement": {"margin": 0.02, "all methods": {"on_each_member's_sign": {"agree": 2, "disagree": 0}, "on_each_pair's_order": {"agree": 1, "disagree": 0}}, "PBEsol against r²SCAN+rVV10": {"on_each_member's_sign": {"agree": 2, "disagree": 0}, "on_each_pair's_order": {"agree": 1, "disagree": 0}, "mean_difference": -0.602, "mean_absolute_difference_as_percent_of_the_mean_size": 7.4, "mean_absolute_difference_in_changes_between_members_as_percent_of_their_mean_size": 22.1}, "RPBE against r²SCAN+rVV10": {"on_each_member's_sign": {"agree": 2, "disagree": 0}, "on_each_pair's_order": {"agree": 1, "disagree": 0}, "mean_difference": 0.853, "mean_absolute_difference_as_percent_of_the_mean_size": 10.4, "mean_absolute_difference_in_changes_between_members_as_percent_of_their_mean_size": 12.5}}}]}